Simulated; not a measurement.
{"formula": "TiSn2V2S6", "space_group": "C2/m", "property": "plasma frequency and Fermi velocity", "method": {"name": "r²SCAN", "program": "The DFT code and BoltzTraP2 26.3.1", "known_error": "In our tests on 28 metals, its plasma frequencies missed the measured ones by 13% in the median and were mostly too high, most of all in the magnets Fe and FeSn, at 1.7 and 2.6 times the measured."}, "notes": ["BoltzTraP2 interpolated the bands from 631 irreducible k-points. The sums over the Fermi surface are at 300 K, without spin–orbit coupling, averaged over magnetic domains. The plasma frequency is Drude's, unscreened. All electrons are taken to have one mean free path λ, which isn't calculated. Correlations that make electrons heavier are left out.", "These are the figures of the magnetic order that is given, and can change much with that order.", "The remaining notes are on the crystal's structure and ground state.", "Without a U, r²SCAN can turn an insulating sulfide or selenide with moments into a metal, as r²SCAN did GaV₄S₈ in our tests, though most such metals had no gap in HSE06 either.", "r²SCAN can give a metal moments that are too large, or that the real one lacks, and can choose the wrong order."], "caution": "Some of these results are doubtful; see the notes after them.", "structure": {"cell": {"a": 6.036, "b": 10.342, "c": 7.694, "beta": 104.84}, "sites": [["Ti", "2a", 0, 0, 0], ["Sn", "4h", 0, 0.287, 0.5], ["V", "4g", 0, 0.3465, 0], ["S", "4i", 0.3921, 0, 0.1977], ["S", "8j", 0.1057, 0.1673, 0.8187]], "relaxed_in": "r²SCAN", "starting_structure": "a calculated one from the Alexandria database"}, "values": {"plasma_frequency_eV": 1.6, "rms_fermi_velocity_1e5_m_per_s": 2.79, "resistivity_times_mean_free_path_1e-16_ohm_m2": 62.7, "lowest_plasma_frequency_eV": 0.7, "highest_plasma_frequency_eV": 2.58, "resistivity_times_mean_free_path_along_best_axis_1e-16_ohm_m2": 27.1, "resistivity_times_mean_free_path_along_worst_axis_1e-16_ohm_m2": 188}, "ground_state": {"method": "r²SCAN", "program": "dft", "energy_above_hull_meV_per_atom": 82, "magnetic_order": "antiferromagnetic"}, "notes_on_the_results": {"notes": ["The plasma frequency is 2.58 eV at 3° from a, 0.71 at 3° from the normal to the ab plane and 0.70 along b, with a root mean square of 1.60. On their own k-mesh, these sums have 0.27 states per eV and atom at the Fermi level.", "The resistivity times λ is 27.1 × 10⁻¹⁶ Ω m² at 4° from a, 177 along b and 188 at 4° from the normal to the ab plane, with a harmonic mean of 62.7.", "Its free electrons move almost only along one direction. Such a metal often opens a gap by a Peierls distortion, which needs a larger cell or less symmetry than the relaxation allows.", "The remaining notes are on the crystal's structure and ground state.", "In its magnetic order, a distortion strains the crystal by up to 0.6% and shifts atoms by up to 0.03 Å, which is averaged out in the structure that is given."]}, "run_times": {"this_property": ["r²SCAN single point with band energies, 6 runs (22 atoms, 224 k-points, spin-polarised): from 1.7 min (bands at 85 k-points) to 3.5 min (bands at 320 k-points) on 16 vCPUs, summing to 14 min.", "BoltzTraP2, band interpolation and Boltzmann transport, 3 runs (22 atoms): from 3 s (12 bands, 85 irreducible k-points) to 4 s (14 bands, 631 irreducible k-points) on 4 vCPUs (AMD EPYC), summing to 10 s.", "Together these used 3.7 vCPU-hours."]}}